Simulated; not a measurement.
{"formula": "Ca2Hf3S8", "space_group": "C2/m", "property": "electric field gradients and quadrupole couplings", "method": {"name": "r²SCAN", "program": "dft", "known_error": "In our tests on 74 crystals, 83 quadrupole couplings of various elements lay typically 10% from the measured ones, and within 25% four times in five, though small ones can be far off."}, "notes": ["The gradients are for atoms at rest. Vzz is the tensor's principal value of largest size. A coupling is the size of eQVzz/h, for the isotope's tabulated quadrupole moment Q (Stone, IAEA, INDC(NDS)-0833, 2021). A site's number counts its element's sites in the structure's order.", "Spin–orbit coupling is left out, which can move the gradients at and beside Hf. In our tests it moved some heavy elements' by next to nothing, and Bi's in Bi₂Se₃ by over half.", "The remaining notes are on the crystal's structure and ground state.", "The gap in r²SCAN is typically 20 to 30% too narrow, by our tests."], "caution": "Some of these results are doubtful; see the notes after them.", "structure": {"cell": {"a": 13.799, "b": 7.497, "c": 6.39, "beta": 108.93}, "sites": [["Ca", "4i", 0.2614, 0, 0.8394], ["Hf", "2a", 0, 0, 0], ["Hf", "4h", 0, 0.2636, 0.5], ["S", "4i", 0.1072, 0, 0.4069], ["S", "4i", 0.3875, 0, 0.5629], ["S", "8j", 0.1108, 0.2336, 0.9029]], "relaxed_in": "r²SCAN", "starting_structure": "a calculated one from the Alexandria database"}, "values": {"sites": {"Ca": {"Vzz_1e21_V_per_m2": -1.93, "asymmetry": 0.51, "isotope": "43Ca", "quadrupole_coupling_size_MHz": 1.9, "highest_NQR_line_MHz": 0.397}, "Hf1": {"Vzz_1e21_V_per_m2": 7.28, "asymmetry": 0.5, "isotope": "177Hf", "quadrupole_coupling_size_MHz": 593, "highest_NQR_line_MHz": 124}, "Hf2": {"Vzz_1e21_V_per_m2": -4.61, "asymmetry": 0.81, "isotope": "177Hf", "quadrupole_coupling_size_MHz": 376, "highest_NQR_line_MHz": 74.9}, "S1": {"Vzz_1e21_V_per_m2": 1.62, "asymmetry": 0.42, "Vzz_axis": "along b", "isotope": "33S", "quadrupole_coupling_size_MHz": 2.72, "highest_NQR_line_MHz": 1.4}, "S2": {"Vzz_1e21_V_per_m2": -1.97, "asymmetry": 0.24, "Vzz_axis": "at 84° to its shortest bond (to Hf)", "isotope": "33S", "quadrupole_coupling_size_MHz": 3.31, "highest_NQR_line_MHz": 1.67}, "S3": {"Vzz_1e21_V_per_m2": -2.15, "asymmetry": 0.66, "Vzz_axis": "at 71° to its shortest bond (to Hf)", "isotope": "33S", "quadrupole_coupling_size_MHz": 3.62, "highest_NQR_line_MHz": 1.93}}}, "ground_state": {"method": "r²SCAN", "program": "dft", "energy_above_hull_meV_per_atom": 21, "magnetic_order": "none"}, "notes_on_the_results": {"notes": ["By Löwdin's projections, S1's p orbital along the axis of Vzz holds 1.57 electrons, and the two across it 1.60 each on average; S2's p orbital along the axis of Vzz holds 1.62 electrons, and the two across it 1.56 each on average; S3's p orbital along the axis of Vzz holds 1.64 electrons, and the two across it 1.58 each on average. These counts move charge from anions to cations, so they compare only between sites with like neighbours, and to about 0.03 electron. In our tests an imbalance of under 0.2 electron followed the gradient poorly.", "Where the asymmetry is near 1, Vzz's sign and axis say little."]}, "run_times": {"this_property": ["r²SCAN single point with electric field gradients (13 atoms, 135 k-points): 25 s on 4 vCPUs (AMD EPYC).", "r²SCAN single point (13 atoms, 135 k-points): 28 s on 4 vCPUs (AMD EPYC).", "Together these used 3.5 vCPU-minutes."]}}